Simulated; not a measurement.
{"formula": "C7H7N3O", "space_group": "P2_1/c", "property": "refractive index and optical absorption", "method": {"name": "r²SCAN+rVV10 by independent particles, moved to HSE06's gap, without excitons, local fields, phonons or spin–orbit coupling", "program": "dft", "known_error": "In our tests on three crystals of molecules or rare-gas atoms the refractive index was 6 to 9% too high, partly because their relaxed cells are denser than the measured ones."}, "notes": ["Local fields, which are strong in a molecule or a molecular ion, would lower the index most along its bonds, and can halve the birefringence, though they hardly changed a carbonate's.", "The onsets rest on HSE06's gap, which is too narrow in such crystals, and leave out excitons, which lower a real edge and so take back much of that error, or reverse it. In our two tests, that gap lay 0.3 and 0.4 eV above the measured edge of absorption.", "Coordinates of k are in the reciprocal axes of the conventional cell.", "The remaining notes are on the crystal's structure and ground state.", "In a crystal of molecules, the gap in r²SCAN+rVV10 was typically 35 to 45% narrower than by G₀W₀ in our tests."], "structure": {"cell": {"a": 7.197, "b": 9.855, "c": 9.073, "beta": 94.06}, "sites": [["C", "4e", 0.0833, 0.0246, 0.176], ["C", "4e", 0.214, 0.5099, 0.9415], ["C", "4e", 0.2305, 0.6494, 0.963], ["C", "4e", 0.2733, 0.085, 0.5504], ["C", "4e", 0.3111, 0.6906, 0.0984], ["C", "4e", 0.3547, 0.042, 0.687], ["C", "4e", 0.3727, 0.5963, 0.2084], ["H", "4e", 0.0269, 0.5944, 0.3631], ["H", "4e", 0.0249, 0.5771, 0.6844], ["H", "4e", 0.1832, 0.7212, 0.8782], ["H", "4e", 0.249, 0.1164, 0.0517], ["H", "4e", 0.3272, 0.7015, 0.6193], ["H", "4e", 0.4007, 0.1138, 0.7721], ["H", "4e", 0.4367, 0.6332, 0.3125], ["O", "4e", 0.2297, 0.0215, 0.084], ["N", "4e", 0.1448, 0.0673, 0.326], ["N", "4e", 0.1613, 0.1995, 0.3594], ["N", "4e", 0.2371, 0.2121, 0.493]], "relaxed_in": "r²SCAN+rVV10", "starting_structure": "a measured one from the Crystallography Open Database"}, "values": {"refractive_index_at_long_wavelengths": 1.82, "electronic_permittivity": 3.3, "refractive_index_at_589_nm": 1.87, "refractive_index_at_589_nm_by_polarisation": {"at 21° from a": 1.54, "at 25° from c": 2.02, "along b": 2.02}, "birefringence_at_long_wavelengths": 0.424, "birefringence_at_589_nm": 0.483, "abbe_number": 20, "onset_of_direct_absorption_at_1_per_μm_eV": 4.29, "onset_above_band_gap_eV": 0.16, "onset_of_direct_absorption_at_10_per_μm_eV": 4.46, "direct_absorption_at_589_nm_per_μm": 0, "efficiency_of_an_ideal_solar_cell_0.5_μm_thick_by_direct_absorption_percent": 0.0}, "ground_state": {"method": "r²SCAN+rVV10", "program": "dft", "energy_above_hull_meV_per_atom": 264, "magnetic_order": "none"}, "notes_on_the_results": {"notes": ["Every transition is moved up by 0.78 eV, which makes the least direct gap 4.13 eV, as in HSE06. That is also its band gap.", "The transition across r²SCAN+rVV10's least direct gap, at the zone-boundary point k = (0.5, 0, 0), is forbidden or nearly so: its Kane energy 2|p|²/m is under 0.01 eV. The first transition at that point whose mean Kane energy is 1 eV or more lies 0.51 eV higher.", "Some polarisation reaches 1 per μm at 4.22 eV, and at 4.44 eV all of them do, a spread of 0.22 eV. The first polarisation lies along b and the last at 16° from a, 90° apart.", "Up to 11 eV, the mean ε₂, smoothed by 0.1 eV, has peaks of 3.8 at 4.7 eV, 9.0 at 5.1 eV, 4.5 at 6.1 eV and 1.9 at 8.5 eV.", "The remaining notes are on the crystal's structure and ground state.", "Its volume ends 8% smaller than in the measured structure from which it began. The calculation leaves out thermal and zero-point expansion."]}, "run_times": {"this_property": ["HSE06 single point with band energies (72 atoms, 12 k-points, bands at 6 k-points): 58 s on 16 vCPUs (Intel Xeon).", "r²SCAN+rVV10 single point with independent-particle optics (72 atoms, 36 k-points, 275 bands, k·p interpolation between the k-points): 51 s on 16 vCPUs (Intel Xeon).", "r²SCAN+rVV10 single point with independent-particle optics (72 atoms, 36 k-points, 1 k-point for the optics, 98 empty bands): 61 s on 16 vCPUs (Intel Xeon).", "Together these used 45 vCPU-minutes."]}}